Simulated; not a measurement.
{"fragment": "SiH3SiHSiH3", "formula": "Si3H7", "face": "tetragonal MoSi₂(112)", "about": "Part of a network of reactions for the thermal atomic layer deposition of MoSi2 on itself. The slab was cut from the crystal at rev-vdW-DF2's lattice (a = 3.215, c = 7.867 Å), and is 8.3 Å thick, with its lowest 57% of atoms held and Si outermost. In rev-vdW-DF2 it had the lowest surface energy of 19 endings of 9 low-index faces that aren't polar, each in its smallest cell, at chemical potentials midway between those of the film's equilibria with its two neighbouring solids. In rev-vdW-DF2's tests of this slab with Cl, CO and an adatom, a finer k-mesh than the energies' moved an energy of adsorption by up to 0.02 eV (1.8%), a wider cell (where the site was the same) by 0.03 eV (2.3%), and more held layers by 0.09 eV (7.4%), where the percentages are of those energies' mean size. Its outer atoms shift off their symmetric places, in patterns that lie within 0.02 eV a cell of one another. The film is taken to be this form of the crystal, though it may grow in another, or be amorphous.", "method": "Plane-wave PAW DFT. rev-vdW-DF2 made the structures and vibrations, from starts that learned potentials proposed, and r²SCAN+rVV10, optB88-vdW and RPBE are single points on those structures. optB88-vdW is close kin to rev-vdW-DF2, so their agreement shows little, and RPBE has no dispersion, so it binds large fragments too weakly. A star marks what is adsorbed. Each fragment is alone in its cell on a clean face, where a film that grows is crowded and rough. Energies are electronic, with no zero-point energy unless they say so. The slab is Mo24Si60, with its lowest 48 atoms held, in a cell of 1.24 nm² by 25 Å, with a dipole correction. Its k-mesh is 2×2 shifted for structures and 3×3 for energies, which are extrapolated from a Gaussian smearing of 0.2 eV. Each energy had a search for lower electronic states. rev-vdW-DF2's also tested for a magnet, and the other methods have spin only where it found one. Free molecules and solids were relaxed in rev-vdW-DF2 too, in cells and meshes of their own, and each method has one cutoff for them and the slab. Atoms count as bonded within 1.22 times the sum of their covalent radii plus 0.1 Å, and hollows of different stacking aren't told apart. Wavenumbers are with the slab held still, so by the reduced mass the stretch of a bond to one of its atoms is too low, by up to about half where that atom is much the lighter.", "search": "The learned potential PET-MAD relaxed 112 starts, which were made by docking it at random sites. It then tried 64 changes to the lowest. Another learned potential relaxed 144 more starts. DFT relaxed 5 of the proposed structures.", "known_errors": ["Against 9 binding energies of H, O and small molecules on Ru, Rh and Ir, derived from measurements, the mean absolute error was 0.33 eV (29% of the mean size) in rev-vdW-DF2, 0.49 (43%) in r²SCAN+rVV10, 0.33 (29%) in optB88-vdW and 0.29 (25%) in RPBE. In rev-vdW-DF2, all of them were too strong. RPBE's error is mostly that of NH₃ and two alkanes, which it binds too weakly or not at all. In rev-vdW-DF2, 7 differences between them of over 0.2 eV (0.61 on average) were 25% off, and 100% had the right sign. So rev-vdW-DF2 missed our pass mark (0.2 eV and 25%, with differences under 50% off and 85% right in sign). Trends between faces are barely tested. No measured case had a halogen, a precursor or a large ligand, or was on Mo or a compound.", "A random 75 early fragments were searched again, about three times as hard and from another seed. In rev-vdW-DF2 that found a state over 0.1 eV lower (3% of a mean formation energy) in 6 of them, by at most 0.8 eV. The larger ones among them had had about 50 to 65 starts on PET-MAD, where later ones have 112."], "first_starts_that_became_something_else_on_PET-MAD": {"SiH3SiSiH3* + H*": 7, "SiH3SiH* + SiH3*": 4, "SiH3SiHSiH2* + H*": 1}, "formation_energy_eV": {"reaction": "3 SiH4(g) → SiH3SiHSiH3* + 2.5 H2(g)", "rev-vdW-DF2": -1.08, "r²SCAN+rVV10": -1.09, "optB88-vdW": -1.12, "RPBE": -0.27, "range": "0.85 eV, 96% of their mean size (0.04 eV without RPBE)", "signs": "agree"}, "in_rev-vdW-DF2": {"bonded": "Si to 1 Si", "bonds_to_the_slab_Å": {"Si5–Si(s)": [2.35]}, "own_bonds_Å": {"Si1–H2": 1.5, "Si1–H3": 1.5, "Si1–H4": 1.5, "Si1–Si5": 2.35, "Si5–H6": 1.5, "Si5–Si7": 2.35, "Si7–H8": 1.5, "Si7–H9": 1.5, "Si7–H10": 1.5}, "bader_charge_e": -0.0, "bader_charges_e": {"Si1": 1.93, "Si5": 0.66, "Si7": 1.93}, "work_function_eV": {"clean": 4.58, "with_it": 4.58}, "largest_move_of_a_slab_atom_Å": 0.14, "wavenumbers_cm-1": "36 44 49 84 92 114 117 125 250 381 413 432 478 483 533 622 666 821 848 896 903 908 910 2091 2120 2125 2129 2134 2142 2147", "structure_Å": "Si1 0.00 0.00 3.17; H2 -1.45 0.19 2.83; H3 0.18 0.19 4.64; H4 0.79 1.06 2.46; Si5 0.73 -2.13 2.49; H6 -0.19 -3.17 3.06; Si7 2.92 -2.56 3.23; H8 3.30 -3.96 2.89; H9 3.04 -2.37 4.70; H10 3.88 -1.63 2.55; Si(s) 0.73 -2.22 0.14"}, "run_times": ["a search for a fragment's poses with the learned potential PET-MAD (94 atoms): 587 s on 16 vCPUs (AMD EPYC).", "relaxations with a learned potential, and not DFT (94 atoms): 11 s on one shared H100.", "rev-vdW-DF2 relaxation of a slab, 6 runs (84 to 94 atoms): 23 to 210 s each on 16 vCPUs (AMD EPYC).", "rev-vdW-DF2 single point on a slab, with a search for lower electronic states, 3 runs (84 to 94 atoms): 16 to 242 s each on 16 vCPUs (AMD EPYC).", "r²SCAN+rVV10 single point on a slab, with a search for lower electronic states, 2 runs (84 to 94 atoms): 92 to 123 s each on 16 vCPUs (AMD EPYC).", "optB88-vdW single point on a slab, with a search for lower electronic states, 2 runs (84 to 94 atoms): 29 to 33 s each on 16 vCPUs (AMD EPYC).", "RPBE single point on a slab, with a search for lower electronic states, 2 runs (84 to 94 atoms): 35 to 41 s each on 16 vCPUs (AMD EPYC).", "rev-vdW-DF2 force constants of an adsorbate by finite differences in the DFT code, 2 runs (94 atoms): 310 to 440 s each on 16 vCPUs (AMD EPYC)."]}